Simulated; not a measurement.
{"formula": "Ba2CrTaS6", "space_group": "Fm-3m", "property": "magnetic ground state among collinear orders", "method": {"name": "r²SCAN", "program": "dft", "known_error": "On insulators without a U in our tests, it told rightly whether a magnet has a net moment or is an antiferromagnet in 124 of 135, missed measured ordered moments by 0.4 μB on average, and gave an order to 9 of 22 that really have none. Its competing phases and elements may have used any of our builds. Put on one zero, their energies agreed within 0.13 meV per atom in nine of ten, but about one magnetic run in fifty ended in another state."}, "notes": ["The moments are spins alone, and a site's is that within a sphere whose radius is about 0.4 of its atom's shortest bond.", "The values with spin–orbit coupling rest on a further run, with no atom moved and the spins started along c. All the others leave it out.", "With spin–orbit coupling a gap in r²SCAN is usually too narrow, so it needn't be nearer the real one than the gap without."], "caution": "Some of these results are doubtful; see the notes after them.", "values": {"magnetic_order": "antiferromagnetic", "kind_of_order_is_decided_in_this_method": true, "net_moment_μB_per_formula_unit": 0.0, "site_moments_μB": {"Cr": [2.66, -2.66]}, "with_spin_orbit": {"sizes_of_spin_moments_μB": {"Cr": 2.66}}, "without_it_on_the_same_k_points": {"sizes_of_spin_moments_μB": {"Cr": 2.66}}, "list_of_orders": [{"order": "the ground state's order (spins opposed in half of the Cr–Cr pairs at 6.82 Å)", "energy_meV_per_magnetic_atom": -43}, {"order": "spins opposed in 2/3 of the Cr–Cr pairs at 6.82 Å", "energy_meV_per_magnetic_atom": -38}, {"order": "parallel spins", "energy_meV_per_magnetic_atom": 0}, {"order": "no moments", "energy_meV_per_magnetic_atom": 1856}]}, "structure": {"cell": {"a": 9.645}, "sites": [["Ba", "8c", 0.25, 0.25, 0.25], ["Cr", "4a", 0, 0, 0], ["Ta", "4b", 0.5, 0.5, 0.5], ["S", "24e", 0.2486, 0, 0]], "relaxed_in": "r²SCAN", "starting_structure": "a calculated one from the Open Quantum Materials Database"}, "ground_state": {"method": "r²SCAN", "program": "dft", "energy_above_hull_meV_per_atom": 85}, "notes_on_the_results": {"notes": ["By their coarse meshes of k-points, the list's energies can be several meV off.", "Spins are opposed in half of the Cr–Cr pairs at 6.82 Å and in all at 9.65 Å. The spins form alternating (111) layers, 5.6 Å apart. With its spins parallel, the net moment is 3.00 μB per formula unit, which counts the spin outside the spheres too.", "This is the lowest state found from four collinear starts. The list's distances and energies, per Cr, are from rougher runs with fewer k-points, on the structure relaxed from parallel spins. With the full k-points, and relaxed only where that promised a gain, this state lies 37 meV per Cr below parallel spins. Relaxing this order promised next to no gain, so its structure is the one to which the parallel start relaxed. In the list, the state at +1856 is a metal.", "Without a U, the gap in r²SCAN of a compound with moments on an open d shell can be several times too narrow."]}}